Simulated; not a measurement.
{"subject": "A step of wet etching: the Si–N bond of Si(OH)₃–N(CH₃)SiH₃, attacked in water by water, with 3 further water molecules", "context": "The cluster is a free molecule that stands for one site of SiCN, with no lattice to hold it. The etchant is met in rinses and every aqueous bath. Clusters and etchants are crossed systematically, so this needn't be a workable etch, and one step's rate isn't a film's etch rate.", "cluster_smiles": "C[N:2]([SiH3])[Si:1](O)(O)O", "etchant_smiles": "[OH2:3]", "numbered_atoms": "1 is the centre, 2 leaves it, and 3 or an atom like it attacks. Protons on N, O, S and halogens are free to move, so the names are of the starting forms.", "total_charge": 0, "method": {"search": "A learned potential (OrbMol-v2), with a correction for the solvent that we fitted to DFT, searched at random for the complexes, intermediates and saddles, with protons passing directly or by way of the other molecules. It kept only paths on which the named etchant breaks the named bond, though a water may bind the centre too, and which leave the cluster's other bonds whole. So an attack by another of the molecules, on another bond or on a capping group may be faster. Most of that search ran on a quicker network that we taught to copy the potential, which then refined the lowest. All structures are closed shells, so no path by way of radicals, or of the solid's own electrons and holes, was searched.", "structures_and_vibrations": "B3LYP-D4 in PySCF, in a C-PCM continuum of water with SMD's radii (but at least 2 Å for metals), then converged the lowest candidates, followed each saddle downhill to both its ends by relaxations in short steps, and gave the vibrations, by differences of its forces. Its basis is def2-SVP on H to F, and def2-TZVP on heavier atoms without the main groups' f functions, with diffuse functions on N, chalcogens and halogens. Every structure, vibration and energy here is from DFT or beyond. ", "energies": "Final energies are single points by PySCF, in the def2-TZVPD basis with density fitting, in SMD's continuum of water at 25 °C, with SMD18's radii for Br and I and at least 2 Å for each metal. Elements past Kr have def2's scalar-relativistic core potentials, and there is no other relativity, no spin–orbit coupling and no counterpoise correction. The second continuum is C-PCM, with 1.2 times the van der Waals radii (1.32 Å for H, and at least 2.4 Å for metals) and no surface tensions. The values in a vacuum are on the same structures. There most ions with two or more negative charges don't bind their last electrons, which only the basis holds in. CCSD(T) is a composite estimate of its basis limit in a vacuum, with ωB97M-V's solvation energy added: Hartree–Fock in quadruple zeta, MP2's correlation extrapolated from triple and quadruple zeta (both by PySCF), and Psi4's DLPNO-CCSD(T) less its local MP2 in triple zeta, with its normal cut-offs, but for a tight one on pairs and looser ones on triples. The bases are jun-cc-pV(n+d)Z for H, B to F and Al to Cl, cc-pwCVnZ for the d block, and aug-cc-pwCVnZ less its highest diffuse shell for the heavier p block, with core potentials from Cu on. The d block's outer cores and the heavier p block's d shells are correlated, and other cores are frozen. On 14 small reactions of ours, the local approximation was 0.014 eV (0.6% of their mean size) from canonical CCSD(T) on average, and at most 0.04 eV (3%), and bound every complex a little too weakly.", "charges_and_bond_orders": "Charges, Wiberg's bond orders (both in intrinsic atomic orbitals) and frontier levels are ωB97M-V's in SMD. Atoms are numbered by their lines in that point's own structure, and angles are in degrees.", "free_energies": "A free energy adds to each method's energy the zero-point and thermal terms of a rigid rotor and harmonic oscillator, with Grimme's free-rotor entropy for soft modes, at 1 mol/L. Each state is the lowest arrangement that was found for it, with no symmetry number or entropy of conformers, so values are for one bond. Changes of conformer and of hydrogen bonds, the moves of protons away from an intermediate's centre or within the reactants' and products' complexes, and a metal's uptake of water are all taken to be fast.", "barriers_and_rates": "The barrier is the largest rise in free energy along the path, from the separate reactants, their complex, or any intermediate that is reached before that rise's top. B3LYP-D4, with estimated thermal terms, judges which minima off the path are so reached. But where such a minimum seemed deep enough to raise the barrier, and its way in lay within about 30 kJ/mol of that top, ωB97M-V at 25 °C settles it for all methods. Every method's barrier is along the path that is lowest by ωB97M-V, which needn't be its own lowest. Rates are Eyring's, with no tunnelling or recrossing. The continuum is that of pure water at 25 °C at every temperature, which is a rough stand-in for a hot or concentrated bath, and its own entropy is counted in the energy. Bringing molecules together costs a gas's entropy here, so a barrier from the separate reactants probably grows too fast with temperature, by roughly 15 kJ/mol in 100 K, and these rates give no reliable activation energy."}, "known_errors": "These calculations missed their check against measurements, in every method. On 31 measured rates of molecules in water, ωB97M-V's barriers are 13 kJ/mol (17%) off on average, which is over a hundredfold in rate. It orders 49 of 53 clearly different pairs of molecules' rates rightly, but its differences are about as far off as the measured ones are large. Against 19 etch rates of Si, Ge and their compounds, each taken as one site's barrier, it's 27 kJ/mol (30%) off, and orders only 16 of 21 clear pairs rightly, so it doesn't predict selectivities. Its 22 activation energies are 30 kJ/mol (51%) too low on average. No molecule tested an oxidation, fluoride's attack on Si, or any bond of Si or Ge but Si–O, and nothing tested HfO₂, ZrO₂, a low-k film or any III–V compound but AlN. For Si–N bonds, ωB97M-V's barriers are 38 kJ/mol (40%) too low on average against six etch rates of silicon nitride, and they wrongly make it faster than silica in dilute HF. In our own tests, three new searches in place of the one, with an earlier and less thorough way of following them up, moved 102 barriers by 4 kJ/mol (6%) on average, 13 of them by over 10, and by at most 26. Converging and vibrating the structures again in a triple-zeta basis on every atom moved 21 smaller cases' barriers by 1.2 kJ/mol (1.4%) on average, and by at most 4. The forces leave out the grid's response. Adding it, on a finer grid, moved 34 structures' free energies by 0.3 kJ/mol on average (0.4% of a typical barrier), and by at most 3.", "separate_reactants": {"about": "The zero of every level is the cluster alone at 1 mol/L, and the etchant together with its waters at 13.8 mol/L, which is pure water's 55.3 shared among such clusters, each in the continuum.", "cluster": {"centre": "Si4", "centre's_charge": 1.9, "centre's_neighbours": [{"atoms": "Si4–N2", "group": "N(C)(Si), which leaves", "length_ang": 1.706, "bond_order": 0.76, "charge": -1.04, "hydrogen_bonds_accepted": 0}, {"atoms": "Si4–O5", "group": "OH", "length_ang": 1.644, "bond_order": 0.74, "charge": -0.92, "hydrogen_bonds_accepted": 0, "angle_from_the_leaving_atom": 114}, {"atoms": "Si4–O6", "group": "OH", "length_ang": 1.641, "bond_order": 0.74, "charge": -0.91, "hydrogen_bonds_accepted": 0, "angle_from_the_leaving_atom": 111}, {"atoms": "Si4–O7", "group": "OH", "length_ang": 1.643, "bond_order": 0.74, "charge": -0.92, "hydrogen_bonds_accepted": 0, "angle_from_the_leaving_atom": 108}], "highest_filled_eV": -9.445, "lowest_empty_eV": 0.72}, "etchant_with_its_waters": {"molecules": "4 H₂O", "highest_filled_eV": -11.552}}, "mechanism": "associative: the centre takes a new group, and the bond breaks afterwards", "lowest_path_found": [{"point": "the reactants' complex", "molecules": "Si₂CH₉NO₃ + 4 H₂O", "free_energy_at_25_C_kJ_per_mol": {"ωB97M-V": 12.4, "PBE0-D3(BJ)": 7.7, "r²SCAN-D4": 6.1, "LC-ωPBE-D3(BJ)": 14.2, "ωB97M-V in C-PCM": 13.7}, "energy_without_thermal_terms_by_ωB97M-V_kJ_per_mol": -42.4, "centre": "Si4", "centre's_charge": 1.88, "centre's_neighbours": [{"atoms": "Si4–N2", "group": "N(C)(Si), which leaves", "length_ang": 1.735, "bond_order": 0.71, "charge": -1.03, "hydrogen_bonds_accepted": 1}, {"atoms": "Si4–O5", "group": "OH", "length_ang": 1.63, "bond_order": 0.77, "charge": -0.94, "hydrogen_bonds_accepted": 0, "angle_from_the_leaving_atom": 110}, {"atoms": "Si4–O6", "group": "OH", "length_ang": 1.644, "bond_order": 0.74, "charge": -0.92, "hydrogen_bonds_accepted": 0, "angle_from_the_leaving_atom": 108}, {"atoms": "Si4–O7", "group": "OH", "length_ang": 1.634, "bond_order": 0.77, "charge": -0.93, "hydrogen_bonds_accepted": 0, "angle_from_the_leaving_atom": 110}]}, {"point": "saddle 1", "what": "Between the two ends of its descents, Si4–O10 forms.", "unstable_mode_per_cm": "114i", "that_mode_mostly_changes": ["Si4–O10"], "free_energy_at_25_C_kJ_per_mol": {"ωB97M-V": 74.4, "PBE0-D3(BJ)": 75.5, "r²SCAN-D4": 68.0, "LC-ωPBE-D3(BJ)": 74.7, "ωB97M-V in C-PCM": 81.3}, "energy_without_thermal_terms_by_ωB97M-V_kJ_per_mol": 20.7, "note": "By ωB97M-V, with the thermal terms, it lies under a neighbouring minimum, and so is no barrier from that side.", "centre": "Si4", "centre's_charge": 1.82, "centre's_neighbours": [{"atoms": "Si4–N2", "group": "NH(C)(Si), which leaves", "length_ang": 1.944, "bond_order": 0.44, "charge": -0.79, "hydrogen_bonds_accepted": 0}, {"atoms": "Si4–O5", "group": "O", "length_ang": 1.581, "bond_order": 0.94, "charge": -1.06, "hydrogen_bonds_accepted": 2, "angle_from_the_leaving_atom": 95}, {"atoms": "Si4–O6", "group": "OH", "length_ang": 1.655, "bond_order": 0.71, "charge": -0.91, "hydrogen_bonds_accepted": 0, "angle_from_the_leaving_atom": 98}, {"atoms": "Si4–O7", "group": "OH", "length_ang": 1.654, "bond_order": 0.73, "charge": -0.91, "hydrogen_bonds_accepted": 0, "angle_from_the_leaving_atom": 91}, {"atoms": "Si4–O10", "group": "OH₂", "length_ang": 2.225, "bond_order": 0.24, "charge": -0.73, "hydrogen_bonds_accepted": 0, "angle_from_the_leaving_atom": 173}], "other_imaginary_modes_counted_as_real_per_cm": ["7i"]}, {"point": "intermediate 1", "what": "an adduct", "molecules": "Si₂CH₁₁NO₄ + 3 H₂O", "free_energy_at_25_C_kJ_per_mol": {"ωB97M-V": 77.6, "PBE0-D3(BJ)": 77.7, "r²SCAN-D4": 68.0, "LC-ωPBE-D3(BJ)": 77.6, "ωB97M-V in C-PCM": 83.6}, "energy_without_thermal_terms_by_ωB97M-V_kJ_per_mol": 9.9, "centre": "Si4", "centre's_charge": 1.81, "centre's_neighbours": [{"atoms": "Si4–N2", "group": "NH(C)(Si), which leaves", "length_ang": 1.983, "bond_order": 0.41, "charge": -0.79, "hydrogen_bonds_accepted": 0}, {"atoms": "Si4–O5", "group": "O", "length_ang": 1.596, "bond_order": 0.91, "charge": -1.08, "hydrogen_bonds_accepted": 2, "angle_from_the_leaving_atom": 92}, {"atoms": "Si4–O6", "group": "OH", "length_ang": 1.661, "bond_order": 0.71, "charge": -0.91, "hydrogen_bonds_accepted": 0, "angle_from_the_leaving_atom": 96}, {"atoms": "Si4–O7", "group": "OH", "length_ang": 1.665, "bond_order": 0.71, "charge": -0.92, "hydrogen_bonds_accepted": 0, "angle_from_the_leaving_atom": 89}, {"atoms": "Si4–O8", "group": "OH₂", "length_ang": 2.023, "bond_order": 0.34, "charge": -0.71, "hydrogen_bonds_accepted": 0, "angle_from_the_leaving_atom": 175}]}, {"point": "saddle 2", "what": "Between the two ends of its descents, Si4–N2 breaks, H20 moves from O8 to O7, H24 moves from O9 to O11 and H27 moves from O11 to O8.", "unstable_mode_per_cm": "176i", "that_mode_mostly_changes": ["N2–Si4"], "free_energy_at_25_C_kJ_per_mol": {"ωB97M-V": 80.6, "PBE0-D3(BJ)": 79.4, "r²SCAN-D4": 69.9, "LC-ωPBE-D3(BJ)": 81.3, "ωB97M-V in C-PCM": 90.4}, "energy_without_thermal_terms_by_ωB97M-V_kJ_per_mol": 29.8, "centre": "Si4", "centre's_charge": 1.85, "centre's_neighbours": [{"atoms": "Si4–N2", "group": "NH(C)(Si), which leaves", "length_ang": 2.413, "bond_order": 0.21, "charge": -0.82, "hydrogen_bonds_accepted": 0}, {"atoms": "Si4–O5", "group": "OH", "length_ang": 1.655, "bond_order": 0.73, "charge": -0.91, "hydrogen_bonds_accepted": 0, "angle_from_the_leaving_atom": 88}, {"atoms": "Si4–O6", "group": "OH", "length_ang": 1.653, "bond_order": 0.73, "charge": -0.91, "hydrogen_bonds_accepted": 0, "angle_from_the_leaving_atom": 86}, {"atoms": "Si4–O7", "group": "O", "length_ang": 1.577, "bond_order": 0.95, "charge": -1.06, "hydrogen_bonds_accepted": 2, "angle_from_the_leaving_atom": 85}, {"atoms": "Si4–O9", "group": "OH₂", "length_ang": 1.833, "bond_order": 0.44, "charge": -0.7, "hydrogen_bonds_accepted": 0, "angle_from_the_leaving_atom": 176}], "other_changing_bonds": [{"atoms": "O9–H24", "length_ang": 1.043, "bond_order": 0.61}, {"atoms": "O11–H24", "length_ang": 1.488, "bond_order": 0.21}]}, {"point": "the products' complex", "molecules": "SiH₄O₄ + SiCH₇N + 3 H₂O", "free_energy_at_25_C_kJ_per_mol": {"ωB97M-V": -21.9, "PBE0-D3(BJ)": -26.2, "r²SCAN-D4": -32.0, "LC-ωPBE-D3(BJ)": -20.2, "ωB97M-V in C-PCM": -22.7}, "energy_without_thermal_terms_by_ωB97M-V_kJ_per_mol": -74.4, "centre": "Si4", "centre's_charge": 1.93, "centre's_neighbours": [{"atoms": "Si4–N2", "group": "NH(C)(Si), which leaves", "length_ang": 3.708, "bond_order": 0, "charge": -0.83, "hydrogen_bonds_accepted": 1}, {"atoms": "Si4–O5", "group": "OH", "length_ang": 1.621, "bond_order": 0.79, "charge": -0.94, "hydrogen_bonds_accepted": 0}, {"atoms": "Si4–O6", "group": "OH", "length_ang": 1.638, "bond_order": 0.75, "charge": -0.94, "hydrogen_bonds_accepted": 0}, {"atoms": "Si4–O7", "group": "OH", "length_ang": 1.63, "bond_order": 0.76, "charge": -0.95, "hydrogen_bonds_accepted": 0}, {"atoms": "Si4–O10", "group": "OH", "length_ang": 1.657, "bond_order": 0.7, "charge": -0.89, "hydrogen_bonds_accepted": 1}]}], "barrier": {"at_25_C_kJ_per_mol": {"ωB97M-V": 80.6, "PBE0-D3(BJ)": 79.4, "r²SCAN-D4": 69.9, "LC-ωPBE-D3(BJ)": 81.3, "ωB97M-V in C-PCM": 90.4}, "range_over_the_methods_kJ_per_mol": 20.5, "that_range_as_percent_of_ωB97M-V's_barrier": 25, "by_ωB97M-V_it_runs": "from the separate reactants to saddle 2", "its_parts_by_ωB97M-V_kJ_per_mol": {"energy_in_a_vacuum": 61.0, "the_continuum": -31.2, "zero_point_energy": 8.0, "thermal_enthalpy": -1.7, "minus_T_times_entropy": 44.4}, "the_same_rise_by_the_structures'_B3LYP-D4_kJ_per_mol": 82.2}, "rates": [{"celsius": 25, "barrier_by_ωB97M-V_kJ_per_mol": 80.6, "log10_of_the_rate_per_second_in_pure_water": {"ωB97M-V": -1.3, "PBE0-D3(BJ)": -1.1, "r²SCAN-D4": 0.5, "LC-ωPBE-D3(BJ)": -1.5, "ωB97M-V in C-PCM": -3.0}}, {"celsius": 80, "barrier_by_ωB97M-V_kJ_per_mol": 89.6, "log10_of_the_rate_per_second_in_pure_water": {"ωB97M-V": -0.4, "PBE0-D3(BJ)": -0.2, "r²SCAN-D4": 1.2, "LC-ωPBE-D3(BJ)": -0.5, "ωB97M-V in C-PCM": -1.8}}, {"celsius": 160, "barrier_by_ωB97M-V_kJ_per_mol": 102.8, "log10_of_the_rate_per_second_in_pure_water": {"ωB97M-V": 0.6, "PBE0-D3(BJ)": 0.6, "r²SCAN-D4": 1.8, "LC-ωPBE-D3(BJ)": 0.5, "ωB97M-V in C-PCM": -0.6}}], "another_path": {"mechanism": "associative: the centre takes a new group, and the bond breaks afterwards", "points": ["the reactants' complex", "saddle 1", "intermediate 1", {"point": "saddle 3", "what": "Between the two ends of its descents, H18 moves from O10 to O5.", "unstable_mode_per_cm": "727i", "that_mode_mostly_changes": ["O10–H18", "O5–H18"], "free_energy_at_25_C_kJ_per_mol": {"ωB97M-V": 81.3, "PBE0-D3(BJ)": 78.2, "r²SCAN-D4": 64.5, "LC-ωPBE-D3(BJ)": 79.7, "ωB97M-V in C-PCM": 82.4}, "energy_without_thermal_terms_by_ωB97M-V_kJ_per_mol": 22.6, "note": "By ωB97M-V, with the thermal terms, it lies under a neighbouring minimum, and so is no barrier from that side.", "centre": "Si4", "centre's_charge": 1.83, "centre's_neighbours": [{"atoms": "Si4–N2", "group": "NH(C)(Si), which leaves", "length_ang": 1.967, "bond_order": 0.42, "charge": -0.78, "hydrogen_bonds_accepted": 0}, {"atoms": "Si4–O5", "group": "OH", "length_ang": 1.61, "bond_order": 0.85, "charge": -1.01, "hydrogen_bonds_accepted": 0, "angle_from_the_leaving_atom": 90}, {"atoms": "Si4–O6", "group": "OH", "length_ang": 1.662, "bond_order": 0.7, "charge": -0.92, "hydrogen_bonds_accepted": 0, "angle_from_the_leaving_atom": 90}, {"atoms": "Si4–O7", "group": "OH", "length_ang": 1.664, "bond_order": 0.71, "charge": -0.92, "hydrogen_bonds_accepted": 0, "angle_from_the_leaving_atom": 89}, {"atoms": "Si4–O9", "group": "OH₂", "length_ang": 1.958, "bond_order": 0.38, "charge": -0.72, "hydrogen_bonds_accepted": 0, "angle_from_the_leaving_atom": 176}], "other_changing_bonds": [{"atoms": "O5–H18", "length_ang": 1.173, "bond_order": 0.46}, {"atoms": "O10–H18", "length_ang": 1.25, "bond_order": 0.4}]}, {"point": "intermediate 2", "what": "an adduct", "molecules": "Si₂CH₁₂NO₄⁺ + OH⁻ + 2 H₂O", "free_energy_at_25_C_kJ_per_mol": {"ωB97M-V": 86.2, "PBE0-D3(BJ)": 82.6, "r²SCAN-D4": 70.0, "LC-ωPBE-D3(BJ)": 83.5, "ωB97M-V in C-PCM": 86.5}, "energy_without_thermal_terms_by_ωB97M-V_kJ_per_mol": 19.6, "centre": "Si4", "centre's_charge": 1.84, "centre's_neighbours": [{"atoms": "Si4–N2", "group": "NH(C)(Si), which leaves", "length_ang": 1.966, "bond_order": 0.42, "charge": -0.78, "hydrogen_bonds_accepted": 0}, {"atoms": "Si4–O5", "group": "OH", "length_ang": 1.632, "bond_order": 0.78, "charge": -0.95, "hydrogen_bonds_accepted": 0, "angle_from_the_leaving_atom": 88}, {"atoms": "Si4–O6", "group": "OH", "length_ang": 1.658, "bond_order": 0.71, "charge": -0.91, "hydrogen_bonds_accepted": 0, "angle_from_the_leaving_atom": 89}, {"atoms": "Si4–O7", "group": "OH", "length_ang": 1.661, "bond_order": 0.72, "charge": -0.92, "hydrogen_bonds_accepted": 0, "angle_from_the_leaving_atom": 88}, {"atoms": "Si4–O9", "group": "OH₂", "length_ang": 1.902, "bond_order": 0.42, "charge": -0.72, "hydrogen_bonds_accepted": 0, "angle_from_the_leaving_atom": 177}]}, {"point": "saddle 4", "what": "Between the two ends of its descents, H19 moves from O8 to O10 and H25 moves from O10 to O9.", "unstable_mode_per_cm": "823i", "that_mode_mostly_changes": ["O9–H25", "O10–H25"], "free_energy_at_25_C_kJ_per_mol": {"ωB97M-V": 81.0, "PBE0-D3(BJ)": 74.8, "r²SCAN-D4": 59.7, "LC-ωPBE-D3(BJ)": 76.3, "ωB97M-V in C-PCM": 80.5}, "energy_without_thermal_terms_by_ωB97M-V_kJ_per_mol": 24.2, "note": "By ωB97M-V, with the thermal terms, it lies under a neighbouring minimum, and so is no barrier from that side.", "centre": "Si4", "centre's_charge": 1.84, "centre's_neighbours": [{"atoms": "Si4–N2", "group": "NH(C)(Si), which leaves", "length_ang": 1.981, "bond_order": 0.41, "charge": -0.78, "hydrogen_bonds_accepted": 0}, {"atoms": "Si4–O5", "group": "OH", "length_ang": 1.66, "bond_order": 0.71, "charge": -0.91, "hydrogen_bonds_accepted": 0, "angle_from_the_leaving_atom": 89}, {"atoms": "Si4–O6", "group": "OH", "length_ang": 1.645, "bond_order": 0.74, "charge": -0.93, "hydrogen_bonds_accepted": 0, "angle_from_the_leaving_atom": 86}, {"atoms": "Si4–O7", "group": "OH", "length_ang": 1.663, "bond_order": 0.72, "charge": -0.92, "hydrogen_bonds_accepted": 0, "angle_from_the_leaving_atom": 88}, {"atoms": "Si4–O8", "group": "OH₂", "length_ang": 1.853, "bond_order": 0.47, "charge": -0.75, "hydrogen_bonds_accepted": 0, "angle_from_the_leaving_atom": 179}], "other_changing_bonds": [{"atoms": "O8–H19", "length_ang": 1.093, "bond_order": 0.55}, {"atoms": "O9–H25", "length_ang": 1.277, "bond_order": 0.38}, {"atoms": "O10–H19", "length_ang": 1.382, "bond_order": 0.29}, {"atoms": "O10–H25", "length_ang": 1.158, "bond_order": 0.48}]}, {"point": "intermediate 3", "what": "an adduct", "molecules": "Si₂CH₁₁NO₄ + 3 H₂O", "free_energy_at_25_C_kJ_per_mol": {"ωB97M-V": 19.2, "PBE0-D3(BJ)": 23.9, "r²SCAN-D4": 15.9, "LC-ωPBE-D3(BJ)": 22.4, "ωB97M-V in C-PCM": 19.0}, "energy_without_thermal_terms_by_ωB97M-V_kJ_per_mol": -47.1, "centre": "Si4", "centre's_charge": 1.85, "centre's_neighbours": [{"atoms": "Si4–N2", "group": "NH(C)(Si), which leaves", "length_ang": 2.072, "bond_order": 0.35, "charge": -0.79, "hydrogen_bonds_accepted": 0}, {"atoms": "Si4–O5", "group": "OH", "length_ang": 1.667, "bond_order": 0.69, "charge": -0.92, "hydrogen_bonds_accepted": 0, "angle_from_the_leaving_atom": 83}, {"atoms": "Si4–O6", "group": "OH", "length_ang": 1.655, "bond_order": 0.72, "charge": -0.94, "hydrogen_bonds_accepted": 0, "angle_from_the_leaving_atom": 86}, {"atoms": "Si4–O7", "group": "OH", "length_ang": 1.678, "bond_order": 0.7, "charge": -0.92, "hydrogen_bonds_accepted": 0, "angle_from_the_leaving_atom": 84}, {"atoms": "Si4–O9", "group": "OH", "length_ang": 1.751, "bond_order": 0.59, "charge": -0.89, "hydrogen_bonds_accepted": 1, "angle_from_the_leaving_atom": 179}]}, {"point": "saddle 5", "what": "Between the two ends of its descents, Si4–N2 breaks.", "unstable_mode_per_cm": "166i", "that_mode_mostly_changes": ["N2–Si4"], "free_energy_at_25_C_kJ_per_mol": {"ωB97M-V": 16.8, "PBE0-D3(BJ)": 22.8, "r²SCAN-D4": 15.1, "LC-ωPBE-D3(BJ)": 21.3, "ωB97M-V in C-PCM": 21.8}, "energy_without_thermal_terms_by_ωB97M-V_kJ_per_mol": -42.5, "note": "By ωB97M-V, with the thermal terms, it lies under a neighbouring minimum, and so is no barrier from that side.", "centre": "Si4", "centre's_charge": 1.89, "centre's_neighbours": [{"atoms": "Si4–N2", "group": "NH(C)(Si), which leaves", "length_ang": 2.407, "bond_order": 0.2, "charge": -0.81, "hydrogen_bonds_accepted": 0}, {"atoms": "Si4–O5", "group": "OH", "length_ang": 1.69, "bond_order": 0.67, "charge": -0.94, "hydrogen_bonds_accepted": 0, "angle_from_the_leaving_atom": 175}, {"atoms": "Si4–O6", "group": "OH", "length_ang": 1.635, "bond_order": 0.78, "charge": -0.93, "hydrogen_bonds_accepted": 0, "angle_from_the_leaving_atom": 85}, {"atoms": "Si4–O7", "group": "OH", "length_ang": 1.675, "bond_order": 0.67, "charge": -0.87, "hydrogen_bonds_accepted": 1, "angle_from_the_leaving_atom": 78}, {"atoms": "Si4–O8", "group": "OH", "length_ang": 1.656, "bond_order": 0.72, "charge": -0.91, "hydrogen_bonds_accepted": 0, "angle_from_the_leaving_atom": 80}]}, "the products' complex"], "barrier_at_25_C_kJ_per_mol": {"ωB97M-V": 86.2, "PBE0-D3(BJ)": 82.6, "r²SCAN-D4": 70.0, "LC-ωPBE-D3(BJ)": 83.5, "ωB97M-V in C-PCM": 86.5}}, "net_reaction": {"about": "That bond's reaction with the neutral reagent, between separate molecules in the continuum with no explicit water, each at 1 mol/L but for water, which is pure. Against eight measured equilibria, ωB97M-V's net reactions are 28 kJ/mol (109%) too favourable for the four in which HF replaces a borate's OH, and 6 (47%) off on average for the rest.", "smiles": "CN([SiH3])[Si](O)(O)O + O >> CN[SiH3] + O[Si](O)(O)O", "free_energy_at_25_C_kJ_per_mol": {"ωB97M-V": -44.4, "PBE0-D3(BJ)": -43.2, "r²SCAN-D4": -48.2, "LC-ωPBE-D3(BJ)": -40.9, "CCSD(T)": -43.3, "ωB97M-V in C-PCM": -47.3}, "energy_without_thermal_terms_by_ωB97M-V_kJ_per_mol": -28.4}, "other_saddles_or_held_points": {"about": "These are the structures' own B3LYP-D4 energies, with no thermal terms, above the reactants' complex. None is on the paths above.", "list": [{"between": ["the reactants' complex", "intermediate 3"], "is_a_saddle": true, "energy_kJ_per_mol": 77.8, "changing_bonds_ang": ["Si–O 2.35", "O–H 1.07", "O–H 1.42"]}]}, "starts_in_the_search": 9206, "series": ["Si(OH)₃ bound to N, in which what changes is the group that leaves", "Si(OH)₃–N(CH₃)SiH₃ with each etchant"], "structures_ang": {"the separate cluster": ["C -0.378 1.606 0.671", "N -0.130 0.164 0.416", "Si -0.343 -0.855 1.806", "Si 0.340 -0.279 -1.163", "O -0.777 0.086 -2.314", "O 0.600 -1.896 -1.277", "O 1.667 0.607 -1.555", "H -1.318 1.751 1.228", "H 0.442 2.060 1.254", "H -0.470 2.164 -0.272", "H 0.502 -0.369 2.930", "H 0.029 -2.247 1.472", "H -1.755 -0.811 2.272", "H -1.658 -0.310 -2.240", "H 1.299 -2.305 -0.745", "H 1.951 0.633 -2.481"], "the reactants' complex": ["C -2.512 -0.669 0.465", "N -1.406 -0.703 -0.533", "Si -1.362 -2.196 -1.451", "Si -0.890 0.822 -1.180", "O 0.490 0.624 -2.025", "O -2.048 1.356 -2.217", "O -0.770 1.936 0.009", "O 3.304 2.010 0.680", "O 0.980 1.413 2.033", "O 0.808 -1.209 1.315", "O 2.604 -0.315 -0.669", "H -3.494 -0.504 -0.010", "H -2.342 0.134 1.196", "H -2.554 -1.621 1.018", "H -2.634 -2.415 -2.189", "H -1.188 -3.321 -0.499", "H -0.236 -2.158 -2.408", "H 1.298 0.277 -1.551", "H -1.966 2.243 -2.597", "H -0.140 1.792 0.759", "H 2.966 0.490 -0.229", "H 4.086 1.953 1.248", "H 0.939 0.426 1.985", "H 0.717 1.656 2.933", "H 0.018 -1.127 0.729", "H 0.665 -2.001 1.853", "H 2.131 -0.785 0.051", "H 2.535 1.891 1.286"], "saddle 1": ["C -0.191 1.556 2.883", "N 0.511 0.845 1.771", "Si 1.879 1.788 1.022", "Si -0.613 0.091 0.376", "O 0.554 -0.096 -0.674", "O -1.685 1.345 0.234", "O -1.113 -1.113 1.394", "O -0.995 -3.064 -2.111", "O 0.219 0.646 -3.190", "O -2.067 -0.863 -1.012", "O 1.501 -2.450 -1.263", "H -1.039 0.949 3.224", "H 0.497 1.726 3.722", "H -0.566 2.524 2.525", "H 2.919 0.865 0.540", "H 2.418 2.619 2.126", "H 1.313 2.665 -0.019", "H 0.936 0.004 2.185", "H -1.356 2.251 0.322", "H -1.844 -1.664 1.082", "H 2.144 -2.328 -1.977", "H -0.045 -2.952 -1.839", "H 0.337 0.389 -2.228", "H 0.365 1.602 -3.210", "H -1.697 -1.684 -1.446", "H -2.273 -0.255 -1.738", "H 1.186 -1.520 -1.022", "H -1.294 -3.876 -1.675"], "intermediate 1": ["C 1.295 2.936 -0.173", "N 0.196 1.987 -0.517", "Si -1.361 2.251 0.381", "Si 0.605 0.046 -0.532", "O -0.945 -0.328 -0.604", "O 1.437 0.032 0.906", "O 1.512 0.292 -1.906", "O 1.166 -1.895 -0.624", "O -1.877 -1.703 1.427", "O 0.443 -3.095 1.635", "O -1.089 -2.495 -2.095", "H 1.484 2.918 0.910", "H 2.212 2.641 -0.699", "H 1.024 3.961 -0.461", "H -1.344 1.455 1.622", "H -2.516 1.988 -0.493", "H -1.348 3.691 0.743", "H -0.018 2.138 -1.511", "H 1.441 0.818 1.467", "H 0.944 -2.814 2.417", "H 2.035 -0.464 -2.209", "H 0.547 -2.347 -1.249", "H -1.545 -1.133 0.661", "H -2.053 -1.080 2.148", "H 0.998 -2.354 0.254", "H -0.426 -2.615 1.694", "H -1.618 -3.171 -1.646", "H -1.202 -1.659 -1.546"], "saddle 2": ["C 0.916 2.293 -2.042", "N 1.030 1.488 -0.806", "Si 0.614 2.312 0.710", "Si -0.114 -0.635 -0.728", "O -1.451 0.128 -1.334", "O 0.967 -1.143 -1.870", "O 0.228 -0.607 0.811", "O -1.588 -0.831 2.649", "O -0.939 -2.271 -0.779", "O 2.740 -0.902 1.593", "O -2.612 -2.719 1.065", "H 1.633 3.130 -2.065", "H -0.097 2.716 -2.124", "H 1.089 1.660 -2.925", "H 1.408 1.782 1.833", "H -0.841 2.204 0.951", "H 0.933 3.758 0.546", "H -1.448 1.090 -1.423", "H 1.571 -0.502 -2.265", "H -0.845 -0.709 1.969", "H -3.516 -2.483 0.806", "H -1.157 -1.173 3.447", "H -1.278 -2.584 -1.635", "H -1.657 -2.470 -0.049", "H 1.986 1.126 -0.733", "H 1.790 -0.803 1.287", "H -2.340 -2.045 1.753", "H 2.979 -1.810 1.359"], "the products' complex": ["C -2.457 -1.584 0.340", "N -2.776 -0.582 1.375", "Si -2.359 -0.923 3.038", "Si 0.007 1.251 -0.250", "O -1.344 1.586 0.580", "O 0.918 0.205 0.621", "O -0.303 0.669 -1.741", "O 3.359 2.202 -1.604", "O 1.276 -1.357 -2.572", "O 0.808 2.680 -0.504", "O 3.174 -0.395 -0.821", "H -2.620 -1.158 -0.661", "H -1.395 -1.866 0.416", "H -3.062 -2.502 0.433", "H -2.977 -2.176 3.554", "H -2.821 0.224 3.854", "H -0.886 -1.066 3.113", "H -1.901 0.806 0.905", "H 1.769 -0.090 0.214", "H -3.737 -0.248 1.266", "H 3.325 2.323 -2.566", "H 3.387 0.520 -1.139", "H 2.045 -1.170 -1.984", "H 0.231 -0.103 -2.070", "H 0.926 3.272 0.255", "H 2.471 2.476 -1.282", "H 0.947 -2.224 -2.290", "H 3.999 -0.771 -0.479"], "saddle 3": ["C 2.897 1.761 0.333", "N 1.405 1.706 0.300", "Si 0.656 2.701 -1.024", "Si 0.595 -0.086 0.346", "O -0.842 0.560 0.017", "O 1.612 -0.566 -0.877", "O 1.120 -0.246 1.917", "O -1.563 -2.465 -1.691", "O -0.088 -1.919 0.436", "O -2.895 -0.687 -0.298", "O -2.283 -1.962 1.913", "H 3.238 2.782 0.552", "H 3.299 1.447 -0.638", "H 3.269 1.079 1.108", "H -0.583 3.328 -0.533", "H 0.463 1.872 -2.226", "H 1.653 3.759 -1.321", "H -1.850 -0.019 -0.144", "H 1.640 -1.509 -1.089", "H 1.034 -1.119 2.324", "H -1.236 -2.093 -2.524", "H -2.201 -1.781 -1.322", "H -0.518 -2.203 -0.430", "H -0.837 -2.019 1.102", "H 1.075 2.112 1.184", "H -3.637 -0.105 -0.516", "H -2.709 -2.830 1.967", "H -2.714 -1.494 1.135"], "intermediate 2": ["C 2.802 1.840 0.114", "N 1.315 1.715 0.208", "Si 0.424 2.746 -0.998", "Si 0.624 -0.126 0.249", "O -0.879 0.495 0.108", "O 1.513 -0.467 -1.109", "O 1.303 -0.297 1.756", "O -1.600 -2.498 -1.633", "O 0.033 -1.933 0.313", "O -2.939 -0.997 -0.045", "O -1.961 -2.273 1.955", "H 3.113 2.865 0.359", "H 3.128 1.596 -0.904", "H 3.271 1.140 0.816", "H -0.790 3.291 -0.365", "H 0.147 1.958 -2.211", "H 1.353 3.852 -1.327", "H -1.734 -0.082 0.039", "H 1.545 -1.389 -1.401", "H 1.308 -1.185 2.140", "H -1.406 -2.037 -2.463", "H -2.264 -1.904 -1.131", "H -0.479 -2.216 -0.519", "H -0.632 -2.112 1.061", "H 1.050 2.069 1.136", "H -3.806 -0.582 -0.156", "H -1.937 -1.715 2.746", "H -2.503 -1.753 1.261"], "saddle 4": ["C -1.710 2.489 1.542", "N -1.643 1.392 0.529", "Si -2.869 0.079 0.803", "Si 0.166 0.655 0.197", "O 0.330 0.437 1.835", "O -0.582 -0.495 -0.712", "O 0.555 2.110 -0.506", "O 1.876 -0.001 -0.086", "O 0.854 -2.487 -1.672", "O 2.129 -2.406 0.380", "O 2.274 -0.506 -2.671", "H -0.897 3.203 1.362", "H -2.674 3.012 1.474", "H -1.598 2.068 2.548", "H -2.270 -1.006 1.597", "H -3.957 0.715 1.583", "H -3.397 -0.373 -0.497", "H 1.197 0.144 2.149", "H 2.022 -1.037 0.231", "H -1.875 1.816 -0.378", "H 1.484 2.242 -0.742", "H 2.133 -0.037 -1.054", "H 0.483 -3.326 -1.979", "H -0.079 -1.276 -1.099", "H 1.509 -2.588 -0.581", "H 1.587 -2.693 1.131", "H 1.779 -1.356 -2.476", "H 3.174 -0.774 -2.908"], "intermediate 3": ["C 2.430 2.095 0.557", "N 0.947 1.982 0.592", "Si 0.112 2.806 -0.775", "Si 0.213 0.063 0.860", "O -1.249 0.804 0.553", "O 1.193 -0.368 -0.402", "O 0.834 0.242 2.408", "O -1.602 -2.856 -0.875", "O -0.402 -1.558 1.109", "O -3.320 -0.694 -0.510", "O 1.031 -2.792 -1.757", "H 2.748 3.141 0.672", "H 2.807 1.713 -0.400", "H 2.864 1.497 1.369", "H -1.109 3.477 -0.292", "H -0.152 1.861 -1.876", "H 1.058 3.841 -1.265", "H -1.989 0.237 0.233", "H 1.125 -1.281 -0.762", "H 0.792 -0.564 2.943", "H -1.946 -3.708 -0.565", "H -2.839 -1.513 -0.772", "H -1.161 -2.435 -0.081", "H -1.020 -1.635 1.850", "H 0.632 2.440 1.455", "H -3.596 -0.285 -1.344", "H 0.084 -2.980 -1.569", "H 1.515 -3.531 -1.359"], "saddle 5": ["C -2.057 -1.027 -0.058", "N -0.946 -0.160 0.387", "Si -1.305 0.879 1.774", "Si 1.069 -1.421 0.767", "O 2.447 -2.310 1.179", "O 1.088 -1.622 -0.855", "O 1.504 0.102 1.312", "O 0.003 -2.275 1.702", "O 1.792 2.272 -0.370", "O -0.231 -0.358 -2.855", "O -0.279 2.269 -2.143", "H -2.451 -1.595 0.797", "H -1.700 -1.749 -0.805", "H -2.884 -0.446 -0.499", "H -2.754 1.214 1.757", "H -0.527 2.130 1.674", "H -1.018 0.173 3.041", "H 3.223 -2.166 0.619", "H 0.532 -1.122 -1.502", "H 1.767 3.052 0.205", "H 2.316 0.104 1.843", "H 0.405 -3.047 2.128", "H 1.674 1.505 0.239", "H 0.477 2.322 -1.503", "H -0.655 0.427 -0.399", "H -1.154 -0.650 -2.912", "H -0.282 0.614 -2.668", "H -0.055 2.886 -2.855"]}, "run_times": ["search by a learned potential (OrbMol-v2) plus a model of solvation (28 atoms): 752 s on 32 vCPUs (AMD EPYC).", "convergence of saddles, with the descents to their ends, by B3LYP-D4 in C-PCM water, in PySCF, 7 runs (28 atoms): 426 to 1,601 s each on 8 vCPUs (AMD EPYC).", "relaxation of the lowest candidates by B3LYP-D4 in C-PCM water, in PySCF, 5 runs (28 atoms): 318 to 431 s each on 8 vCPUs (AMD EPYC).", "vibrations by B3LYP-D4 in C-PCM water, in PySCF, 11 runs (16 to 28 atoms): 153 to 1,259 s each on 16 vCPUs (AMD EPYC, Intel Xeon).", "def2-TZVPD single points in PySCF, in four functionals in SMD water, and in ωB97M-V also in C-PCM and a vacuum, 17 runs (3 to 28 atoms): 18 to 1,371 s each on 4 vCPUs (AMD EPYC, Intel Xeon).", "search by a learned potential (OrbMol-v2) plus a model of solvation, 2 runs (12 to 16 atoms): 222 to 287 s each on 16 vCPUs (AMD EPYC).", "relaxation of the lowest candidates by B3LYP-D4 in C-PCM water, in PySCF, 5 runs (3 to 16 atoms): 17 to 235 s each on 4 vCPUs (AMD EPYC).", "vibrations by B3LYP-D4 in C-PCM water, in PySCF, 4 runs (3 to 12 atoms): 7 to 235 s each on 4 vCPUs (AMD EPYC, Intel Xeon).", "search by a learned potential (OrbMol-v2) plus a model of solvation, 3 runs (3 to 10 atoms): 10 to 208 s each on 4 vCPUs (AMD EPYC)."]}